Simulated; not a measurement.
{"formula": "ZrSnO4", "space_group": "Cmmm", "property": "Seebeck coefficient against doping and temperature", "of": {"carriers": "electrons"}, "method": {"name": "Boltzmann equation at a constant relaxation time, on r²SCAN's bands with spin–orbit coupling", "program": "The DFT code and BoltzTraP2 26.3.1"}, "notes": ["BoltzTraP2 interpolated the bands from 155 k-points that symmetry leaves distinct, and misses further points near the edges by about 1 meV.", "Each mass is that of one parabolic band with as many electrons and the same conductivity or Seebeck coefficient.", "The values without an axis are for grains of all orientations side by side.", "While one sign of carrier conducts, the coefficient depends on how the relaxation time changes with energy, and not on its length. The second set of values has scattering in proportion to the density of states, which in doped crystals missed measurements by more, nearly always falling short, and sometimes had the wrong sign.", "The highest power factor is sought among the dopings of 10¹⁷ to 10²¹ per cm³ that give the coefficient the carriers' own sign, and leave the Fermi level within 0.5 eV of the gap.", "Doping only moves the Fermi level in the static crystal's bands, which is crude at 10²¹ per cm³. Phonon drag and polarons are left out, and whether the crystal can be so doped or so heated isn't calculated.", "The remaining notes are on the crystal's structure and ground state.", "The gap in r²SCAN is typically 20 to 30% too narrow, by our tests."], "caution": "Some of these results are doubtful; see the notes after them.", "values": {"net_doping_per_cm3": [1e+18, 1e+19, 1e+20, 1e+21], "seebeck_coefficient_microvolt_per_K": {"300 K": [-378, -190, -58, null], "600 K": [-470, -275, -109, null], "900 K": [-525, -329, -150, null]}, "seebeck_coefficient_with_scattering_by_density_of_states_microvolt_per_K": {"300 K": [-327, -147, -33, null], "600 K": [-417, -225, -69, null], "900 K": [-469, -274, -100, null]}, "seebeck_coefficient_by_axis_microvolt_per_K": {"a": {"300 K": [-379, -191, -60, null], "600 K": [-472, -278, -112, null], "900 K": [-529, -333, -155, null]}, "b": {"300 K": [-375, -187, -54, null], "600 K": [-463, -269, -101, null], "900 K": [-514, -318, -138, null]}, "c": {"300 K": [-379, -191, -59, null], "600 K": [-472, -277, -111, null], "900 K": [-528, -332, -154, null]}}, "conductivity_over_relaxation_time_1e18_per_ohm_m_s": {"300 K": [0.068, 0.67, 6.2, null], "600 K": [0.065, 0.64, 6.0, null], "900 K": [0.062, 0.61, 5.8, null]}, "conductivity_over_relaxation_time_by_axis_1e18_per_ohm_m_s": {"a": {"300 K": [0.07, 0.69, 6.6, null], "600 K": [0.068, 0.67, 6.4, null], "900 K": [0.066, 0.65, 6.3, null]}, "b": {"300 K": [0.057, 0.56, 4.8, null], "600 K": [0.053, 0.52, 4.6, null], "900 K": [0.048, 0.48, 4.3, null]}, "c": {"300 K": [0.076, 0.75, 7.1, null], "600 K": [0.073, 0.73, 7.0, null], "900 K": [0.071, 0.71, 6.8, null]}}, "fermi_level_above_the_conduction_band_bottom_eV": {"300 K": [-0.05, 0.02, 0.18, null], "600 K": [-0.15, -0.02, 0.17, null], "900 K": [-0.28, -0.09, 0.14, null]}, "conductivity_mass_in_electron_masses": {"300 K": [0.42, 0.42, 0.46, null], "600 K": [0.44, 0.44, 0.47, null], "900 K": [0.46, 0.46, 0.49, null]}, "seebeck_mass_in_electron_masses": {"300 K": [0.41, 0.41, 0.42, null], "600 K": [0.42, 0.42, 0.43, null], "900 K": [0.43, 0.43, 0.44, null]}, "highest_power_factor_over_relaxation_time_1e10_W_per_m_K2_s": {"300 K": 2.6, "600 K": 7.3, "900 K": 13}, "doping_at_that_power_factor_per_cm3": {"300 K": 2e+19, "600 K": 7e+19, "900 K": 1e+20}, "seebeck_coefficient_at_that_power_factor_microvolt_per_K": {"300 K": -131, "600 K": -132, "900 K": -133}, "gap_of_these_bands_eV": 2.84}, "structure": {"cell": {"a": 6.799, "b": 6.866, "c": 3.218}, "sites": [["Zr", "2a", 0, 0, 0], ["Sn", "2c", 0.5, 0, 0.5], ["O", "4h", 0.1965, 0, 0.5], ["O", "4i", 0, 0.3076, 0]], "relaxed_in": "r²SCAN", "starting_structure": "a calculated one from the Alexandria database"}, "ground_state": {"method": "r²SCAN", "program": "dft", "energy_above_hull_meV_per_atom": 41, "magnetic_order": "none"}, "notes_on_the_results": {"notes": ["The bands have a gap of 2.84 eV, against a gap of 2.84 eV without spin–orbit coupling.", "Within 0.3 eV of their bottom, the conduction bands have minima at Γ (one valley).", "A null Seebeck coefficient at one doping is where the Fermi level would lie over 0.5 eV beyond the gap, which wasn't calculated.", "The remaining notes are on the crystal's structure and ground state.", "Learned potentials relaxed some other structures of this formula and put them higher, and DFT didn't calculate them, so one may still be lower."], "on_the_method": {"known_error": "In our only tests with gaps over 1 eV in r²SCAN, on three oxides and TiCoSb, whose gaps reach 2.2 eV, it fell short of all 14 measured coefficients, typically by a third."}}, "run_times": {"this_property": ["r²SCAN+SOC single point with band energies, 3 runs (6 atoms, 128 k-points): from 15 s (bands at 29 k-points) to 19 s (bands at 49 k-points) on 4 vCPUs (Intel Xeon), summing to 53 s.", "BoltzTraP2, band interpolation and Boltzmann transport (6 atoms, 5 bands, 155 irreducible k-points): 8 s on 4 vCPUs (Intel Xeon).", "BoltzTraP2, band interpolation and search for valleys (6 atoms, 5 bands, 155 irreducible k-points): 4 s on 4 vCPUs (AMD EPYC).", "Together these used 4.3 vCPU-minutes."]}}